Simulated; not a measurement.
{"formula": "Ti5Sn2N3", "space_group": "R-3m", "property": "plasma frequency and Fermi velocity", "method": {"name": "r²SCAN", "program": "The DFT code and BoltzTraP2 26.3.1", "known_error": "In our tests on 28 metals, its plasma frequencies missed the measured ones by 13% in the median and were mostly too high, most of all in the magnets Fe and FeSn, at 1.7 and 2.6 times the measured."}, "notes": ["BoltzTraP2 interpolated the bands from 1250 irreducible k-points. The sums over the Fermi surface are at 300 K, without spin–orbit coupling. The plasma frequency is Drude's, unscreened. All electrons are taken to have one mean free path λ, which isn't calculated. Correlations that make electrons heavier are left out."], "structure": {"cell": {"a": 3.086, "c": 48.367}, "sites": [["Ti", "3a", 0, 0, 0], ["Ti", "6c", 0, 0, 0.1898], ["Ti", "6c", 0, 0, 0.2856], ["Sn", "6c", 0, 0, 0.0956], ["N", "3b", 0, 0, 0.5], ["N", "6c", 0, 0, 0.3586]], "relaxed_in": "r²SCAN", "starting_structure": "a calculated one, made by putting other elements into a structure from the Materials Project or the Crystallography Open Database and relaxing it with the learned potential PET-OMat"}, "values": {"plasma_frequency_eV": 4.14, "rms_fermi_velocity_1e5_m_per_s": 3.55, "resistivity_times_mean_free_path_1e-16_ohm_m2": 11.7, "lowest_plasma_frequency_eV": 3.01, "highest_plasma_frequency_eV": 4.6, "resistivity_times_mean_free_path_along_best_axis_1e-16_ohm_m2": 9.64, "resistivity_times_mean_free_path_along_worst_axis_1e-16_ohm_m2": 20.2}, "ground_state": {"method": "r²SCAN", "program": "dft", "energy_above_hull_meV_per_atom": 26, "magnetic_order": "none"}, "notes_on_the_results": {"notes": ["The plasma frequency is 4.60 eV in the ab plane and 3.01 along c, with a root mean square of 4.14. On their own k-mesh, these sums have 0.69 states per eV and atom at the Fermi level.", "The resistivity times λ is 9.64 × 10⁻¹⁶ Ω m² in the ab plane and 20.2 along c, with a harmonic mean of 11.7."]}, "run_times": {"this_property": ["r²SCAN single point with band energies (10 atoms, 338 k-points, bands at 65 k-points): 9 s on 4 vCPUs (AMD EPYC).", "r²SCAN single point with band energies, 6 runs (10 atoms, 338 k-points): from 10 s (bands at 169 k-points) to 28 s (bands at 1,250 k-points) on 16 vCPUs (AMD EPYC), summing to 86 s.", "BoltzTraP2, band interpolation and Boltzmann transport, 4 runs (10 atoms, 9 bands): from 6 s (65 irreducible k-points) to 15 s (1,250 irreducible k-points) on 4 vCPUs (AMD EPYC), summing to 33 s.", "Together these used 26 vCPU-minutes."]}}